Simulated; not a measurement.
{"formula": "Ba4PtAs", "space_group": "I4/mcm", "property": "plasma frequency and Fermi velocity", "method": {"name": "r²SCAN", "program": "The DFT code and BoltzTraP2 26.3.1", "known_error": "In our tests on 28 metals, its plasma frequencies missed the measured ones by 13% in the median and were mostly too high, most of all in the magnets Fe and FeSn, at 1.7 and 2.6 times the measured."}, "notes": ["BoltzTraP2 interpolated the bands from 301 irreducible k-points. The sums over the Fermi surface are at 300 K, without spin–orbit coupling. The plasma frequency is Drude's, unscreened. All electrons are taken to have one mean free path λ, which isn't calculated. Correlations that make electrons heavier are left out.", "These are the figures of the magnetic order that is given, and can change much with that order.", "The remaining notes are on the crystal's structure and ground state.", "r²SCAN can give a metal moments that are too large, or that the real one lacks, and can choose the wrong order."], "structure": {"cell": {"a": 7.805, "c": 15.665}, "sites": [["Ba", "16l", 0.2183, 0.7183, 0.1244], ["Pt", "4d", 0, 0.5, 0], ["As", "4a", 0, 0, 0.25]], "relaxed_in": "r²SCAN", "starting_structure": "a calculated one from the Alexandria database"}, "values": {"plasma_frequency_eV": 1.83, "rms_fermi_velocity_1e5_m_per_s": 2.94, "resistivity_times_mean_free_path_1e-16_ohm_m2": 51.1, "lowest_plasma_frequency_eV": 1.34, "highest_plasma_frequency_eV": 2.03, "resistivity_times_mean_free_path_along_best_axis_1e-16_ohm_m2": 43.4, "resistivity_times_mean_free_path_along_worst_axis_1e-16_ohm_m2": 79.5, "spin_polarisation_of_current_percent": -6}, "ground_state": {"method": "r²SCAN", "program": "dft", "energy_above_hull_meV_per_atom": 76, "magnetic_order": "ferromagnetic"}, "notes_on_the_results": {"notes": ["The plasma frequency is 2.03 eV in the ab plane and 1.34 along c, with a root mean square of 1.83.", "The resistivity times λ is 43.4 × 10⁻¹⁶ Ω m² in the ab plane and 79.5 along c, with a harmonic mean of 51.1.", "The mean plasma frequency is 1.25 eV for the majority spin and 1.33 eV for the minority spin, which add in squares. In these sums the two spins have 0.40 and 0.19 states per eV and atom, with root-mean-square velocities of 2.44 and 3.79 × 10⁵ m/s. With one relaxation time, the current's spin polarisation is 6%, in favour of the minority spin."]}, "run_times": {"this_property": ["r²SCAN single point with band energies, 7 runs (12 atoms, 200 k-points, spin-polarised): from 14 s (bands at 20 k-points) to 2.5 min (bands at 320 k-points) on 16 vCPUs, summing to 7.8 min.", "BoltzTraP2, band interpolation and Boltzmann transport, 4 runs (12 atoms, 13 bands): from 4 s (20 irreducible k-points) to 6 s (301 irreducible k-points) on 4 vCPUs (AMD EPYC), summing to 18 s.", "Together these used 2.1 vCPU-hours."]}}